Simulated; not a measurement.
{"formula": "RbK2Tl3Br6", "space_group": "C2/m", "property": "orbital make-up of the electronic states", "method": {"name": "r²SCAN+rVV10, with Löwdin's projections of the states", "program": "our DFT code", "known_error": "In our tests on 61 crystals, our DFT code and VASP agreed within 0.05 eV on a centre and 1 point on a share nine times in ten, but another choice of orbitals often changes a share by 10 to 60% of itself, and typically moves a centre by 0.1 eV, or by 0.3 for an early metal's d and 0.7 for a metal's p."}, "notes": ["Our DFT code projects the states on free atoms' orbitals, made orthogonal by Löwdin's method, and our own script averages over energy, so counts and shares are approximate.", "A shell's centre is the mean energy of the middle 80% of its filled states, over all its element's atoms, and its marks are the means around their 10% and 90% points. Its count includes its share of the bonds, so a formally empty shell has one too.", "Energies are from the valence-band top, and states are counted down to −17 eV. A shell may have gaps between its marks, so its centre is a mean and needn't be a level. Weight in a distant band can pull a mark far out, and the centre too.", "The shares of the highest filled and the lowest empty state are means over any states that are degenerate with them. Those within 0.3 eV can differ, since a flatter band nearby can outweigh that state.", "The rest of the states lies in shells that aren't named, such as most elements' outer s, or in no orbital, as between the atoms. Most metals' empty p shells aren't projected on, so their neighbours' counts and shares take in part of that weight.", "These states are calculated without spin–orbit coupling, which would split Br 4p, Rb 4p and Tl 6p.", "The remaining notes are on the crystal's structure and ground state.", "Without spin–orbit coupling, the gap in r²SCAN+rVV10 of a halide of Tl or Pb is typically about 10% too narrow.", "With spin–orbit coupling a gap in r²SCAN+rVV10 is usually too narrow, so it needn't be nearer the real one than the gap without."], "values": {"filled_shells": {"Rb 4p": {"electrons_per_atom": 6.0, "centre_eV": -9.45, "lower_mark_eV": -9.5, "upper_mark_eV": -9.4}, "K 3p": {"electrons_per_atom": 6.0, "centre_eV": -12.23, "lower_mark_eV": -12.3, "upper_mark_eV": -12.1}, "Tl 6s": {"electrons_per_atom": 2.0, "centre_eV": -3.29, "lower_mark_eV": -4.2, "upper_mark_eV": -0.2}, "Tl 6p": {"electrons_per_atom": 0.8, "centre_eV": null, "lower_mark_eV": null, "upper_mark_eV": -1.3}, "Br 4p": {"electrons_per_atom": 5.6, "centre_eV": -1.32, "lower_mark_eV": -2.4, "upper_mark_eV": -0.5}}, "shares_within_0.3_eV_of_the_valence_band_top_percent": {"Br 4p": 72, "Tl 6s": 26, "the rest": 2}, "shares_within_0.3_eV_of_the_conduction_band_bottom_percent": {"Tl 6p": 65, "Br 4p": 2, "the rest": 32}, "shares_of_the_highest_filled_state_percent": {"Br 4p": 74, "Tl 6s": 25, "the rest": 1}, "shares_of_the_lowest_empty_state_percent": {"Tl 6p": 62, "the rest": 38}}, "structure": {"cell": {"a": 20.451, "b": 4.672, "c": 9.407, "beta": 103.56}, "sites": [["Rb", "2a", 0, 0, 0], ["K", "4i", 0.3319, 0, 0.6637], ["Tl", "2c", 0, 0, 0.5], ["Tl", "4i", 0.3344, 0, 0.1678], ["Br", "4i", 0.1682, 0, 0.5815], ["Br", "4i", 0.1703, 0, 0.0916], ["Br", "4i", 0.4959, 0, 0.7433]], "relaxed_in": "r²SCAN+rVV10", "starting_structure": "a calculated one from the Alexandria database"}, "ground_state": {"method": "r²SCAN+rVV10", "program": "our DFT code", "energy_above_hull_meV_per_atom": 22, "magnetic_order": "none"}, "notes_on_the_results": {"notes": ["Part of Tl 6p lies far down, among the s bands, which pull its lower mark down to −13.6 eV, and can pull its centre too, which comes out at −3.45 eV, so neither is given as a value.", "The highest energy at which Rb 4p holds most of the states is −9.38 eV, and the next band begins 5.10 eV above that. The highest energy at which K 3p holds most of the states is −12.13 eV, and the next band begins 2.30 eV above that."]}, "run_times": {"this_property": ["Our DFT code, r²SCAN+rVV10 single point with density of states (12 atoms, 108 k-points, 864-point k-mesh for the density of states): 62 s on 16 vCPUs (Intel Xeon)."]}}